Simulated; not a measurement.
{"formula": "Nb2Pd9Cu", "space_group": "P4/mmm", "property": "plasma frequency and Fermi velocity", "method": {"name": "r²SCAN", "program": "The DFT code and BoltzTraP2 26.3.1", "known_error": "In our tests on 28 metals, its plasma frequencies missed the measured ones by 13% in the median and were mostly too high, most of all in the magnets Fe and FeSn, at 1.7 and 2.6 times the measured."}, "notes": ["BoltzTraP2 interpolated the bands from 300 irreducible k-points. The sums over the Fermi surface are at 300 K, without spin–orbit coupling. The plasma frequency is Drude's, unscreened. All electrons are taken to have one mean free path λ, which isn't calculated. Correlations that make electrons heavier are left out."], "values": {"plasma_frequency_eV": 2.92, "rms_fermi_velocity_1e5_m_per_s": 3.92, "resistivity_times_mean_free_path_1e-16_ohm_m2": 27.1, "lowest_plasma_frequency_eV": 2.05, "highest_plasma_frequency_eV": 3.27, "resistivity_times_mean_free_path_along_best_axis_1e-16_ohm_m2": 21.7, "resistivity_times_mean_free_path_along_worst_axis_1e-16_ohm_m2": 52.8}, "structure": {"cell": {"a": 3.921, "c": 11.671}, "sites": [["Nb", "2g", 0, 0, 0.3218], ["Pd", "1c", 0.5, 0.5, 0], ["Pd", "2e", 0, 0.5, 0.5], ["Pd", "2h", 0.5, 0.5, 0.335], ["Pd", "4i", 0, 0.5, 0.1671], ["Cu", "1a", 0, 0, 0]], "relaxed_in": "r²SCAN", "starting_structure": "a calculated one from the Alexandria database"}, "ground_state": {"method": "r²SCAN", "program": "dft", "energy_above_hull_meV_per_atom": 5, "magnetic_order": "none"}, "notes_on_the_results": {"notes": ["The plasma frequency is 3.27 eV in the ab plane and 2.05 along c, with a root mean square of 2.92. On their own k-mesh, these sums have 0.32 states per eV and atom at the Fermi level.", "The resistivity times λ is 21.7 × 10⁻¹⁶ Ω m² in the ab plane and 52.8 along c, with a harmonic mean of 27.1."]}, "run_times": {"this_property": ["r²SCAN single point with band energies (12 atoms, 256 k-points, bands at 56 k-points): 15 s on 4 vCPUs (AMD EPYC).", "r²SCAN single point with band energies, 4 runs (12 atoms, 256 k-points): from 8 s (bands at 300 k-points) to 20 s (bands at 320 k-points) on 16 vCPUs, summing to 50 s.", "BoltzTraP2, band interpolation and Boltzmann transport, 3 runs (12 atoms): from 3 s (8 bands, 56 irreducible k-points) to 9 s (10 bands, 300 irreducible k-points) on 4 vCPUs (AMD EPYC), summing to 17 s.", "Together these used 15 vCPU-minutes."]}}